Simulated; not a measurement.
{"formula": "VSe2", "space_group": "P-3m1", "property": "barrier to an atom's migration", "of": {"atom": "Se", "mechanism": "vacancy", "path": "the easiest"}, "method": {"name": "r²SCAN+rVV10 in a supercell, on paths from nudged elastic bands in the learned potential PET-OMat", "program": "The DFT code, with UPET 0.3.1 and ASE 3.30 for the paths"}, "notes": ["Those differ slightly, which adds to the error of any difference between the runs, and can by itself fail a check.", "The barrier is the least energy, above the lowest form of one isolated vacancy, at which the hops that were found join into an endless path. The energy to make the vacancy, its binding to other defects, and zero-point motion are left out.", "The supercell has 54 atoms and repeats every 10.2 Å, with the crystal's lattice held. The vacancy is neutral, since the crystal comes out as a metal. If the real one has a gap, its vacancy may be charged, and have another barrier.", "The potential's own figures come from structures that the learned potential PET-OMat relaxed and DFT didn't. The potential was trained on PBE.", "PET-OMat takes no spins as input, and learned mostly from parallel ones.", "The search follows a limited number of forms and hops, and can miss a lower path.", "Fixed settings of the search for hops, unless a run says otherwise: BFGS relaxes the defect's forms to 0.015 eV/Å or for 150 steps, whichever comes first. Each hop is first relaxed halfway along, in up to 5 of the roomiest ways past the atoms in between. Only hops that may bear on a barrier, and a few more, get a band, by one of those ways. Another way gets one only if its middle lies below that band's top, so a lower way can be missed. A band starts with 5 to 9 images between its ends, and has springs of 1 eV/Å² and the improved tangent. FIRE moves it to 0.3 eV/Å or for 25 steps, and then, with its top image climbing and looser limits for the others, to 0.04 eV/Å or for 80 steps. A band that passes a resting place is split there. A top image that hasn't settled is then moved on its own, by BFGS. A hop is given up if its ends relax to other places, if over 0.12 eV/Å is left on its top image, or if an atom jumps over 2.2 Å between images. In a larger cell BFGS relaxes each form and saddle to 0.01 eV/Å or for 110 steps, with a saddle kept from moving along its unstable mode, or along its band if none is found. It counts as lost there if its fastest atom's distance to one of its 4 nearest neighbours changes by over 0.3 Å. Any band still running 120 minutes into the search is stopped, and so is any relaxation at 180 minutes.", "Fixed settings of the denser bands in PET-OMat: up to 12 hops that still have no saddle, and may decide the easiest path or the barrier that was asked for, get such bands from two starts, and keep the lower. Those have 7 to 35 images between their ends, whatever number the run has set, and springs of 5 eV/Å². FIRE moves them whole for up to 250 steps, and only then do their top images climb, by BFGS. They are given up 220 minutes into the search, and in this potential the search's other two limits on time are 180 minutes longer than usual.", "Fixed settings of DFT's correction of a hop: it takes up to 10 quasi-Newton steps, which start from the potential's force constants and move no atom over 0.2 Å. They end once the next is predicted to change the energy by under 0.02 eV, or 0.06 after the last that is allowed, and that change is added. A saddle whose first forces reach 0.15 eV/Å (rms) is also tested by a step off it, if any step is left.", "The remaining notes are on the crystal's structure and ground state.", "Without a U, r²SCAN+rVV10 can turn an insulating sulfide or selenide with moments into a metal, as r²SCAN did GaV₄S₈ in our tests, though most such metals had no gap in HSE06 either.", "r²SCAN+rVV10 can give a metal moments that are too large, or that the real one lacks, and can choose the wrong order."], "caution": "The crystal's structure or ground state is in some doubt; see the notes after the results.", "structure": {"cell": {"a": 3.407, "c": 6.127}, "sites": [["V", "1a", 0, 0, 0], ["Se", "2d", "1/3", "2/3", 0.2498]], "relaxed_in": "r²SCAN+rVV10", "starting_structure": "a calculated one from the Materials Project"}, "values": {"barrier_eV": 1.28, "path_crosses_the_crystal": "in the ab plane", "hops_calculated_in_DFT": [{"between": "two Se sites", "length_Å": 3.41, "direction": "along a", "saddle_above_the_lowest_form_eV": 1.28}, {"between": "two Se sites", "length_Å": 3.64, "saddle_above_the_lowest_form_eV": 1.75}], "neighbours_of_the_moving_atom": {"at_the_limiting_saddle": "2 V at 2.39 to 2.58 Å and 4 Se at 3.05 to 3.43 Å", "nearest_other_atom_there": "V at 3.07 Å", "nearest_V_there_had_they_not_moved": "1.95 to 2.58 Å", "nearest_V_when_it_is_on_its_lattice_site": "3 at 2.49 Å"}, "by_the_learned_potential_alone": {"barrier_without_size_correction_eV": 1.11, "energies_along_the_limiting_hop_without_size_correction_eV": [0.06, 0.13, 0.68, 1.03, 1.05, 1.11, 0.68, 0.1, 0.06], "limiting_hop_bows_by_Å": 0.4}}, "ground_state": {"method": "r²SCAN+rVV10", "program": "dft", "energy_above_hull_meV_per_atom": 11, "magnetic_order": "ferromagnetic", "kind_of_order_is_decided_in_this_method": false}, "notes_on_the_results": {"notes": ["The barrier isn't corrected for the strain between the defect and its periodic copies, which is often worth 0.1 eV. The potential's correction, from a cell of 324 atoms (17.7 Å), wasn't applied, since the potential misses r²SCAN+rVV10's energy for a form or saddle here by over 0.2 eV. With the larger cell's energies, the potential's own barrier would go from 1.11 to 0.93 eV. No elastic band was run there, and its forms and saddles were only relaxed again, so one of them may have turned into another.", "The supercell's net moment is 20.9 μB with the vacancy at rest, and 18.8 at the saddle. Each was started from one pattern of spins, and other states of the spins or orbitals, which weren't searched, could shift the barrier.", "On the potential's vacancy and saddle, r²SCAN+rVV10 found forces of 0.25 eV/Å (rms). Relaxing them in r²SCAN+rVV10 moved atoms by up to 0.37 Å. That took 7 steps for the vacancy and 8 steps for the saddle.", "Of 5 candidate hops, the potential has a finished band for 4. With no correction for the cell's size, it has the limiting hop's top at 1.11 eV. The lowest hop that this calculation left to the potential is one of 4.99 Å, with its top at 2.04 eV. Those with no finished band include one of 4.99 Å, whose roughly relaxed middle lies at 3.58 eV.", "No barrier is given for all three directions, since DFT didn't settle the saddle in 10 steps from the learned potential's structure.", "In the supercell the potential has 1.11 eV for the saddle that limits its own easiest path, and on the same structures, with no atom moved, a second potential, MACE-MPA-0, has 0.96 eV.", "The remaining notes are on the crystal's structure and ground state.", "Another structure of this formula, one built by analogy with a form of TaSe₂, in space group R3m, lies 5 meV per atom below the crystal.", "The magnetic order is undecided, since the lowest states are too close to rank with confidence."]}, "run_times": {"this_property": ["The learned potential PET-OMat, relaxations and nudged elastic bands for a vacancy's hops, then single points of the smaller cell in MACE-MPA-0 (53 atoms, at least 4 paths, minima and saddles relaxed again with 323 atoms): 4.6 min on 16 vCPUs (AMD EPYC).", "The learned potential PET-OMat, finite-difference Hessian to precondition DFT's steps, 3 runs (53 atoms): 21 to 28 s each on 4 vCPUs, summing to 75 s.", "r²SCAN+rVV10 single point, 16 runs (53 atoms, 4×4×4 k-mesh, spin-polarised): 4.9 to 11 min each on 16 vCPUs (AMD EPYC), summing to 1.9 h.", "r²SCAN+rVV10 single point, 7 runs (53 atoms, 4×4×4 k-mesh, spin-polarised): 27 to 56 min each on 32 vCPUs (AMD EPYC), summing to 4.6 h.", "r²SCAN+rVV10 single point (53 atoms, 4×4×4 k-mesh, spin-polarised): 41 min on 16 vCPUs (AMD EPYC).", "Together these used 189 vCPU-hours."]}}